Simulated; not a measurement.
{"formula": "ScTi2N2", "space_group": "Immm", "property": "relaxed structure and formation energy", "method": {"name": "r²SCAN", "program": "dft", "known_error": "On compounds other than oxides and halides in our tests, it missed measured formation enthalpies by 0.06 eV per atom and volumes by 1.6% on average. Its competing phases and elements may have used any of our builds. Put on one zero, their energies agreed within 0.13 meV per atom in nine of ten, but about one magnetic run in fifty ended in another state."}, "notes": ["A learned potential took the relaxation's first steps, and DFT finished it. No distortion of lower symmetry was looked for, except any that an order of spins or orbitals brings, so the crystal may be unstable against one.", "The hull is built from a list of measured and predicted phases of these elements, in the same method. Most of those were relaxed by a learned potential and then loosely by DFT, which in a few left the potential's cell as it was.", "In our tests the cohesive energies of 22 transition metals missed by 0.4 eV per atom on average, and a compound carries its elements' errors in proportion.", "The states at the Fermi level are averaged over about 0.1 eV.", "The formation energy is relative to hcp Sc (ferromagnetic in r²SCAN, unlike the real metal; the moments lower that metal by about 40 meV per Sc atom), ω-Ti (lower in r²SCAN than its usual form) and N₂ molecules.", "Our list of phases has no other structure of this formula, so none was compared."], "structure": {"cell": {"a": 3.111, "b": 4.126, "c": 9.604}, "sites": [["Sc", "2a", 0, 0, 0], ["Ti", "4i", 0, 0, 0.3107], ["N", "4j", 0.5, 0, 0.1678]], "relaxed_in": "r²SCAN", "before_relaxation": {"source": "a calculated one from the Alexandria database", "space_group": "Immm", "cell": {"a": 3.129, "b": 4.153, "c": 9.624}, "sites": [["Sc", "2a", 0, 0, 0], ["Ti", "4i", 0, 0, 0.31], ["N", "4j", 0.5, 0, 0.1674]]}}, "values": {"formation_energy_eV_per_atom": -1.697, "energy_above_hull_meV_per_atom": 49, "cohesive_energy_eV_per_atom": 6.29, "band_gap_eV": 0.0, "states_at_fermi_level_per_eV_per_atom": 0.51, "unenhanced_sommerfeld_coefficient_mJ_per_K2_per_mol_of_atoms": 1.2, "density_g_per_cm3": 4.54, "volume_Å3_per_atom": 12.33, "magnetic_order": "none", "dimensions_of_bonding": 3, "is_polar": false, "nearest_neighbours_Å": {"Ti–N": 2.07, "Sc–N": 2.24}, "neighbours": {"Sc": "4 N at 2.24 Å, 10 Ti (2 at 2.98 and 8 at 3.16 Å) and 2 Sc at 3.11 Å", "Ti": "4 N at 2.07 Å, 6 Ti (4 at 2.83 and 2 at 3.11 Å) and 5 Sc (1 at 2.98 and 4 at 3.16 Å)", "N": "4 Ti at 2.07 Å and 2 Sc at 2.24 Å"}, "lowest_mixture_of_other_formulas": [{"formula": "Ti2N", "space_group": "P4_2/mnm", "share_of_atoms": 0.6, "formation_energy_eV_per_atom": -1.458, "structure_is_from": "the Materials Project"}, {"formula": "ScN", "space_group": "Fm-3m", "share_of_atoms": 0.4, "formation_energy_eV_per_atom": -2.18, "structure_is_from": "the Materials Project"}], "energy_above_that_mixture_meV_per_atom": 49}, "notes_on_the_results": {"notes": ["Through its 4 N, Sc shares edges with 2 Sc and 2 Ti, and corners with 12 Ti. Through its 4 N, Ti shares edges with 1 Sc and 4 Ti, and corners with 6 Sc and 4 Ti (Ti–N–Ti 97 to 169°).", "The relaxed crystal is itself among the listed phases, one from Alexandria.", "No lower state came from starting with parallel or opposed spins."]}, "run_times": {"relaxation_and_ground_state": ["The learned potential PET-MAD, first guess at the structure, which DFT may not use (5 atoms): 13 s on 4 vCPUs (AMD EPYC).", "r²SCAN single point, 12 runs: from 3 s (5 atoms, 576 k-points, light settings) to 24 s (10 atoms, 288 k-points, spin-polarised, light settings) on 4 vCPUs, summing to 2.1 min.", "r²SCAN relaxation, 2 runs (5 atoms): 8 s (1,536 k-points, 4 steps) and 12 s (576 k-points, 6 steps) on 4 vCPUs.", "r²SCAN single point with band energies (5 atoms, 800 k-points, bands at 598 k-points): 14 s on 4 vCPUs (AMD EPYC).", "Together these used 12 vCPU-minutes."]}}